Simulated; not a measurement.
{"formula": "K2YNpTe4", "space_group": "P2/m", "property": "band gap", "method": {"name": "HSE06, without phonons or spin–orbit coupling", "program": "dft", "known_error": "We have no test on such magnets, and in our tests on four magnetic dioxides of actinides HSE06 missed the measured gap by 0.3 eV on average."}, "notes": ["Whether the gap is direct is judged in the zone of the magnetic cell, which is twice as large as the crystal's primitive cell and folds its bands.", "Spin–orbit coupling, which is left out, splits a partly filled f shell, and may change this gap markedly.", "The remaining notes are on the crystal's structure and ground state.", "A partly filled 5f shell has several states in r²SCAN, and a calculation can end in one that is up to 0.1 eV per atom above the lowest, with another gap and another ranking of the magnetic orders.", "The ground state's moments on neptunium are the spins alone, without the orbital moments that spin–orbit coupling brings. The real moments on neptunium, and their order, may be quite different, or they may vanish.", "r²SCAN+rVV10 can choose the wrong magnetic order, or give one to a crystal that really has none."], "caution": "Some of these results are doubtful; see the notes after them.", "values": {"band_gap_eV": 1.8, "gap_type": "indirect, but nearly direct", "least_direct_gap_eV": 1.81, "band_gap_with_spin_orbit_eV": null}, "structure": {"cell": {"a": 7.832, "b": 4.529, "c": 8.512, "beta": 107.94}, "sites": [["K", "1a", 0, 0, 0], ["K", "1e", 0.5, 0.5, 0], ["Y", "1f", 0, 0.5, 0.5], ["Np", "1g", 0.5, 0, 0.5], ["Te", "2m", 0.2323, 0, 0.7133], ["Te", "2n", 0.2561, 0.5, 0.2846]], "relaxed_in": "r²SCAN+rVV10", "starting_structure": "a calculated one from the Alexandria database"}, "ground_state": {"method": "r²SCAN+rVV10", "program": "dft", "energy_above_hull_meV_per_atom": 0, "band_gap_eV": 1.21, "band_gap_with_spin_orbit_eV": 0.95, "magnetic_order": "antiferromagnetic", "kind_of_order_is_decided_in_this_method": false}, "notes_on_the_results": {"notes": ["HSE06's state is the lower of two that were found with the d or f orbitals filled differently, by 5 meV per atom.", "HSE06 with spin–orbit coupling isn't set up here for magnets. The change that the coupling makes in r²SCAN+rVV10 would leave a gap of 1.53 eV, but what it does to this partly filled shell there needn't hold in HSE06.", "The remaining notes are on the crystal's structure and ground state.", "Its orders lie further apart than couplings of spins could put them, mostly by their fillings of the 5f orbitals, so the order is in doubt."]}, "run_times": {"this_property": ["HSE06 single point with band energies, 2 runs (16 atoms, 20 k-points, bands at 7 k-points, spin-polarised): 15 to 27 min each on 32 vCPUs (Intel Xeon).", "PBEsol+U single point, 3 runs (16 atoms, 6 k-points, spin-polarised): 16 s to 4.2 min each on 4 vCPUs (Intel Xeon), summing to 5.2 min.", "PBEsol+U search for the lowest filling of the orbitals (16 atoms, 6 k-points, spin-polarised, light settings): 95 s on 4 vCPUs (Intel Xeon).", "Together these used 23 vCPU-hours."]}}